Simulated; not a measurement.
{"material": "amorphous Ta₅₅Ge₄₀Zn₅ oxide", "family": "optical oxide films and glasses", "design": {"base": "Ta", "second": "Zn", "second_percent": 5, "third": "Ge", "third_percent": 40, "fourth": null, "fourth_percent": 0}, "nominal_atomic_percent": {"Ge": 12.4, "O": 68.99, "Ta": 17.05, "Zn": 1.55}, "method": "One cell of this glass, which learned potentials quenched from the melt and DFT then relaxed. One cell's values scatter about the glass's. Springs kept the hot anions from pairing. So fast a quench leaves more disorder than a real glass has, and the composition may really crystallise or unmix. VASP then calculated the cells in r²SCAN+rVV10 at one k-point, without spin. A cell counts as relaxed if no force is over 0.15 eV/Å. A learned potential proposes how the ions follow a strain or a field, and directions in which it slides are pinned. That can leave one cell's modulus a fifth too high. The moduli are Voigt's averages, an upper bound. Neighbours are counted within 1.32 times the cation's usual distance to its three nearest anions, and their means are over the cations. The mean bond length averages each kind of bond's median. The formation energy is from the elements' crystals and molecules, whose runs had their own cutoff and k-meshes, with no correction. The electrons' responses are plain r²SCAN's. The spectrum is of independent electrons on a finer mesh, with the empty bands raised by HSE06's shift. Tauc's line is fitted where α is 30,000 to 200,000 per cm, and no gap is given where it ends well below the cells' lowest transitions. The index is at 633 nm, from ε∞ in a finite field, with that spectrum's dispersion.", "check_against_measurements": {"summary": "Against measurements on dense films and bulk glasses of oxides and oxynitrides, this method's mean error, and its root-mean-square error in a change, were: density 1% low and 5% (45 cases); Young's modulus 18% low and 21% (29 cases); index 1% high and 3% (34 cases); dielectric constant κ 3% low and 37% (76 cases); Tauc gap 13% low and 23% (31 cases, and 1 with no value). Over amorphous materials of all sorts, they were 1% high and 2% for 50 bond lengths, and 1% high and 13% for 53 coordination numbers. No formation energy or thermal conductivity was compared.", "properties": {"density": {"bar": "met", "least_change_taken_as_resolved": "12%"}, "Young's modulus": {"bar": "missed, with an error in a change of 21% (23% among films), against a bar of 11% and 64% for predicting no change", "least_change_taken_as_resolved": "26%"}, "refractive index": {"bar": "missed, with an error in a change of 4.1% among films, against a bar of 3.5% and 19% for predicting no change", "least_change_taken_as_resolved": "7%"}, "dielectric constant κ": {"bar": "missed, with an error in a change of 37% (45% among films), against a bar of 15% and 90% for predicting no change", "least_change_taken_as_resolved": "57%"}, "Tauc gap": {"bar": "missed, with an error in a change of 23%, against a bar of 9% and 39% for predicting no change", "least_change_taken_as_resolved": "26%"}, "mean bond length": {"bar": "missed, with an error in a change of 2.7% among films, against a bar of 2% and 22% for predicting no change", "least_change_taken_as_resolved": "4%"}, "mean coordination number": {"bar": "missed, with an error in a change of 13% (15% among films), against a bar of 10% and 69% for predicting no change", "least_change_taken_as_resolved": "17%"}}}, "atoms_in_the_cell": {"Ge": 12, "O": 66, "Ta": 16, "Zn": 2}, "density_g_per_cm3": 5.586, "youngs_modulus_gpa": 54.55, "mean_coordination": 4.767, "mean_bond_length_angstrom": 1.873, "formation_energy_ev_per_atom": -2.462, "static_dielectric_constant": 9.922, "refractive_index": 1.848, "tauc_gap_ev": 5.05, "bulk_modulus_gpa": 41.123, "shear_modulus_gpa": 21.327, "electronic_dielectric_constant": 3.306, "hse06_gap_between_levels_at_gamma_ev": 4.938, "failures": [], "structure_from_the_learned_potential": {"cubic_cell_side_angstrom": 11.41, "positions_angstrom": {"Ge": [[3.235, 1.135, 10.759], [0.452, 2.182, 4.736], [10.818, 7.69, 7.111], [7.858, 9.731, 4.553], [1.737, 5.02, 0.367], [10.405, 10.396, 8.623], [4.036, 9.506, 11.133], [7.455, 4.685, 10.983], [7.98, 0.272, 7.426], [2.799, 7.482, 1.616], [8.985, 6.954, 4.715], [10.563, 10.963, 3.637]], "O": [[4.295, 8.719, 4.309], [10.559, 1.244, 4.029], [6.375, 6.086, 7.933], [4.003, 3.695, 2.857], [0.549, 6.387, 7.47], [7.357, 11.262, 5.804], [1.099, 1.263, 6.085], [11.063, 1.242, 0.329], [2.696, 5.151, 7.231], [6.692, 0.754, 8.559], [7.059, 3.129, 10.281], [4.718, 1.407, 9.787], [9.045, 4.145, 7.835], [5.288, 1.532, 3.374], [7.857, 2.637, 4.058], [0.043, 3.784, 5.183], [8.59, 4.393, 0.91], [11.01, 0.632, 8.357], [11.324, 9.267, 7.643], [10.433, 10.169, 10.358], [6.872, 8.77, 5.699], [3.19, 1.84, 0.976], [4.991, 5.91, 5.657], [9.979, 3.186, 2.476], [8.237, 8.162, 3.686], [5.964, 5.304, 0.188], [8.788, 10.242, 7.95], [8.115, 6.18, 6.002], [4.507, 11.177, 7.231], [8.871, 1.715, 7.062], [9.425, 7.3, 8.083], [5.241, 3.562, 7.89], [9.949, 10.695, 1.984], [1.758, 2.219, 3.524], [9.948, 3.468, 10.22], [8.604, 1.678, 0.608], [3.429, 4.614, 0.41], [1.96, 1.862, 9.838], [4.241, 6.637, 2.262], [0.742, 10.365, 3.927], [9.523, 10.212, 4.814], [5.954, 1.05, 0.682], [9.178, 5.589, 3.624], [1.514, 6.301, 1.531], [5.188, 9.411, 0.983], [0.576, 3.813, 0.718], [3.032, 8.061, 11.4], [1.34, 5.661, 10.179], [4.417, 8.185, 7.074], [5.828, 1.885, 6.043], [2.958, 10.905, 11.261], [3.165, 2.073, 7.453], [10.507, 7.528, 5.394], [4.012, 6.097, 9.082], [3.315, 0.005, 3.514], [2.506, 9.667, 6.007], [8.167, 5.779, 9.88], [0.242, 3.027, 8.028], [7.062, 10.899, 3.421], [2.233, 8.649, 2.719], [8.973, 1.099, 9.672], [7.784, 10.836, 11.295], [2.212, 8.248, 8.6], [4.423, 9.575, 9.427], [6.543, 4.6, 2.635], [2.045, 11.024, 8.367]], "Ta": [[9.603, 11.347, 0.229], [9.853, 2.496, 8.563], [6.684, 1.265, 4.51], [4.846, 4.976, 1.703], [3.425, 1.878, 2.789], [7.029, 1.268, 10.635], [2.55, 9.86, 4.145], [10.31, 2.937, 0.605], [5.271, 7.803, 5.538], [1.442, 1.392, 7.979], [8.376, 4.112, 2.889], [4.926, 1.544, 7.755], [3.328, 9.74, 7.841], [2.185, 6.422, 8.709], [4.721, 5.257, 7.504], [8.251, 5.832, 7.947]], "Zn": [[0.833, 4.539, 6.671], [6.369, 10.74, 1.529]]}}, "structure_relaxed_by_dft": {"cubic_cell_side_angstrom": 11.376, "positions_angstrom": {"Ge": [[3.068, 1.139, 10.694], [0.407, 2.197, 4.649], [10.791, 7.71, 7.034], [7.816, 9.734, 4.603], [1.75, 5.001, 0.359], [10.377, 10.379, 8.59], [3.932, 9.533, 11.141], [7.487, 4.635, 10.919], [7.911, 0.238, 7.447], [2.797, 7.441, 1.649], [8.949, 6.967, 4.649], [10.537, 10.882, 3.67]], "O": [[4.345, 8.721, 4.349], [10.49, 1.217, 3.974], [6.357, 6.102, 7.882], [3.979, 3.701, 2.818], [0.551, 6.4, 7.4], [7.29, 11.209, 5.819], [1.069, 1.267, 5.991], [11.082, 1.174, 0.409], [2.67, 5.127, 7.227], [6.645, 0.711, 8.621], [7.12, 3.069, 10.211], [4.543, 1.395, 9.726], [9.029, 4.14, 7.796], [5.264, 1.572, 3.409], [7.87, 2.653, 4.055], [0.026, 3.809, 5.097], [8.608, 4.322, 0.89], [10.963, 0.649, 8.269], [11.302, 9.283, 7.57], [10.466, 10.104, 10.318], [6.915, 8.711, 5.774], [3.172, 1.849, 0.936], [4.933, 5.87, 5.649], [10.018, 3.198, 2.491], [8.166, 8.194, 3.66], [5.971, 5.221, 0.132], [8.751, 10.177, 7.937], [8.097, 6.138, 5.928], [4.512, 11.147, 7.214], [8.761, 1.707, 7.08], [9.398, 7.308, 8.014], [5.217, 3.562, 7.94], [9.962, 10.548, 2.017], [1.727, 2.217, 3.454], [9.955, 3.407, 10.197], [8.638, 1.616, 0.641], [3.447, 4.621, 0.35], [1.825, 1.922, 9.768], [4.277, 6.625, 2.242], [0.764, 10.335, 3.97], [9.501, 10.175, 4.88], [5.954, 1.051, 0.66], [9.183, 5.646, 3.521], [1.526, 6.236, 1.575], [5.056, 9.485, 1.057], [0.629, 3.755, 0.707], [2.967, 8.054, 0.025], [1.286, 5.664, 10.166], [4.433, 8.167, 7.092], [5.867, 1.901, 6.093], [2.767, 10.874, 11.208], [3.146, 2.092, 7.349], [10.491, 7.52, 5.316], [3.968, 6.118, 9.065], [3.318, 0.008, 3.478], [2.506, 9.61, 6.015], [8.182, 5.76, 9.829], [0.213, 3.038, 7.919], [7.061, 10.91, 3.434], [2.218, 8.555, 2.802], [8.997, 1.013, 9.663], [7.804, 10.748, 11.331], [2.184, 8.258, 8.598], [4.394, 9.594, 9.452], [6.551, 4.584, 2.598], [2.043, 11.033, 8.32]], "Ta": [[9.645, 11.232, 0.269], [9.827, 2.487, 8.523], [6.678, 1.298, 4.528], [4.857, 4.953, 1.666], [3.409, 1.873, 2.755], [7.111, 1.215, 10.633], [2.577, 9.828, 4.157], [10.329, 2.887, 0.628], [5.304, 7.757, 5.562], [1.427, 1.411, 7.876], [8.389, 4.115, 2.874], [4.888, 1.557, 7.782], [3.333, 9.722, 7.836], [2.137, 6.427, 8.692], [4.684, 5.248, 7.503], [8.234, 5.831, 7.889]], "Zn": [[0.847, 4.559, 6.576], [6.363, 10.716, 1.558]]}}, "run_times": ["melt and quench on the learned potential PET-MAD-S 1.6 (with VASP's single points, to correct its pressure), 6 runs (96 to 103 atoms): 6,453 to 13,986 s each on 4 vCPUs (AMD EPYC, Intel Xeon).", "r²SCAN+rVV10 relaxation in VASP, 6 runs (96 to 103 atoms): 1,163 to 2,686 s each on 16 vCPUs (AMD EPYC, Intel Xeon).", "r²SCAN response to a field in VASP, 4 runs (96 to 101 atoms): 2,306 to 3,760 s each on 16 vCPUs (AMD EPYC, Intel Xeon).", "r²SCAN+rVV10 force constants in VASP, 4 runs (96 to 101 atoms): 1,050 to 1,915 s each on 16 vCPUs (AMD EPYC, Intel Xeon).", "r²SCAN+rVV10 elastic constants in VASP, with no result: 1,789 s on 16 vCPUs (AMD EPYC).", "HSE06 levels in VASP, 4 runs (96 to 101 atoms): 233 to 371 s each on 16 vCPUs (AMD EPYC, Intel Xeon).", "r²SCAN optical spectrum in VASP, 4 runs (96 to 101 atoms): 772 to 962 s each on 16 vCPUs (AMD EPYC, Intel Xeon).", "r²SCAN+rVV10 elastic constants in VASP, 5 runs (96 to 103 atoms): 1,470 to 3,455 s each on 16 vCPUs (AMD EPYC, Intel Xeon)."]}